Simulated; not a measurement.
{"formula": "LaTiIr2Ga", "space_group": "I-4m2", "property": "optical response and colour of a metal", "method": {"name": "r²SCAN", "program": "dft", "known_error": "In our tests on 21 metals, its reflectance near 633 nm missed the measured one by 4 percentage points in the median, but by 19 to 28 in copper, TiN and AuAl₂, and in an earlier test by 38 in VN."}, "notes": ["The spectrum is that of independent particles, without local fields or spin–orbit coupling. The free electrons' damping isn't calculated, but taken as 0.1 eV. The transitions between bands are smeared by 0.1 eV, and their lifetimes, which would smooth peaks and dips, are left out.", "A reflectance is a flat surface's at normal incidence, and the colour is that of its mirror reflection in daylight. They and ε are means over polarisations. The film is free-standing and has that mean ε, and the sunlight is AM1.5G. The sphere is far smaller than the wavelength, and a value for a range is a mean over photon energy. The dip is the lowest clear local minimum from 390 to 750 nm, and its place is only rough.", "r²SCAN misplaces the f levels of La, so the transitions from or to them are unreliable.", "The lowest plasmon is taken as the first energy at which ε₁ rises through zero with an ε₂ under 2, or under 5 if that zero is sharp. The strongest peak of energy loss can lie far higher. Over 8 eV ε₁ often grazes zero, so the plasmon can be many eV wide, and another zero could have counted. Its energy hasn't been tested against measurement."], "values": {"unscreened_plasma_energy_of_free_electrons_eV": 3.58, "least_unscreened_plasma_energy_over_polarisations_eV": 2.6, "polarisation_of_plasmon_and_onset": "across c", "lowest_plasmon_eV": 13.84, "interband_onset_eV": null, "reflectance_percent": {"450 nm": 52, "550 nm": 53, "633 nm": 46, "650 nm": 44}, "permittivity_at_633_nm": {"ε1": 13, "ε2": 17}, "dip_in_reflectance": {"wavelength_nm": 660, "reflectance_percent": 43}, "interband_ε2": {"0.5 eV": 50, "0.75 eV": 56, "1 eV": 34, "1.25 eV": 23, "1.5 eV": 17, "2 eV": 19, "3 eV": 17, "5 eV": 9.5}, "colour_CIELAB": {"L*": 77, "a*": -3, "b*": 0, "C*": 3}, "sunlight_absorbed_by_an_opaque_piece_percent": 45, "daylight_through_a_10_nm_film_percent": 19, "width_of_hyperbolic_range_eV": 0.0, "absorption_of_a_small_sphere_in_water_um2_per_um3": {"400 to 700 nm": 12, "700 to 1350 nm": 6.2}, "mean_interband_ε2_from_800_to_2500_nm": 35}, "structure": {"cell": {"a": 4.093, "c": 11.529}, "sites": [["La", "2a", 0, 0, 0], ["Ti", "2c", 0, 0.5, 0.25], ["Ir", "4e", 0, 0, 0.3846], ["Ga", "2d", 0, 0.5, 0.75]], "relaxed_in": "r²SCAN", "starting_structure": "a calculated one from the Alexandria database"}, "ground_state": {"method": "r²SCAN", "program": "dft", "energy_above_hull_meV_per_atom": 29, "magnetic_order": "none"}, "notes_on_the_results": {"notes": ["The free electrons' plasma energy is 3.58 eV (4.0 across c and 2.6 along c). The plasmon is given for light polarised across c, where the crystal conducts best. That polarisation's ε₁ first rises through zero at 1.70 eV, but with an ε₂ of 15 that is too damped to count as a plasmon. The lowest zero that is sharp, or has little loss, is the plasmon at 13.84 eV.", "Up to 8 eV, the mean ε₂ of the transitions between bands has a local peak of 24 at 2.2 eV. For light polarised across c, the ε₂ of the transitions between bands is already over 1 at 0.3 eV, the lowest energy that is looked at, so no onset is given. A clear window, in which it stays under 1 just above the plasmon, is looked for only where the plasmon lies under 5 eV.", "At 633 nm, depending on the polarisation, it reflects 43% across c and 50% along c, a contrast of 7 points.", "Between 0.5 and 5 eV, a small sphere of it in water absorbs with its most prominent peak at 1.77 eV, where its cross-section for each volume is 9.8 μm² per μm³ and ε is 1.6 + 14i for the polarisation that absorbs most. By 5 eV that cross-section has risen further, to 56. The sphere's plasmon needs ε₁ near −3.5 and a small ε₂.", "From 2.45 eV to 3.49 eV, ε₁ is negative for one polarisation and positive for another, and that is the widest of several such stretches. But to count as hyperbolic it has to be larger in size than ε₂ in both, and no such range is 0.05 eV wide. Within that stretch it comes nearest at 2.83 eV, where ε is 3.9 + 19i across c and −4.5 + 21i along c."]}, "run_times": {"this_property": ["r²SCAN single point with independent-particle optics (5 atoms, 800 k-points, 400-point k-mesh for the optics, 93 bands, k·p interpolation between the k-points): 62 s on 4 vCPUs (AMD EPYC)."]}}